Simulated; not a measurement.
{"formula": "CoRu4Al5", "space_group": "P4/mmm", "property": "relaxed structure and formation energy", "method": {"name": "r²SCAN", "program": "dft", "known_error": "On magnetic metals in our tests, it missed measured formation enthalpies by 0.08 eV per atom and volumes by 2% on average. Its competing phases and elements may have used any of our builds. Put on one zero, their energies agreed within 0.13 meV per atom in nine of ten, but about one magnetic run in fifty ended in another state."}, "notes": ["A learned potential took the relaxation's first steps, and DFT finished it. No distortion of lower symmetry was looked for, except any that an order of spins or orbitals brings, so the crystal may be unstable against one.", "The hull is built from a list of measured and predicted phases of these elements, in the same method. Most of those were relaxed by a learned potential and then loosely by DFT, which in a few left the potential's cell as it was.", "In our tests the cohesive energies of 22 transition metals missed by 0.4 eV per atom on average, and a compound carries its elements' errors in proportion.", "The states at the Fermi level are averaged over about 0.1 eV.", "A label such as Ru1 counts that element's sites, in the structure's order.", "The formation energy is relative to ferromagnetic fcc Co (lower in r²SCAN than its usual form), hcp Ru and fcc Al.", "Our list of phases has no other structure of this formula, so none was compared.", "r²SCAN puts the magnetic metals Cr, Fe and Co too low in energy beside many of their compounds, so one that has been made can seem unstable, most of all where that element is among its competing phases. In our tests, the formation energies of CoSb, Co₂P, Zr₂Co, HfCo₂, FeGe, FeSi and Cr₃Si lay about 0.1 to 0.2 eV per atom above measured ones, but those of Pt's alloys with Cr or Fe (CrPt₃, FePt, FePt₃ and Fe₃Pt) lay about as far below.", "r²SCAN can give a metal moments that are too large, or that the real one lacks, and can choose the wrong order."], "caution": "Some of these results are doubtful; see the notes after them.", "structure": {"cell": {"a": 2.961, "c": 14.755}, "sites": [["Co", "1a", 0, 0, 0], ["Ru", "2g", 0, 0, 0.1941], ["Ru", "2g", 0, 0, 0.3984], ["Al", "1d", 0.5, 0.5, 0.5], ["Al", "2h", 0.5, 0.5, 0.0948], ["Al", "2h", 0.5, 0.5, 0.2964]], "relaxed_in": "r²SCAN", "before_relaxation": {"source": "a calculated one from the Alexandria database", "space_group": "P4/mmm", "cell": {"a": 2.985, "c": 14.862}, "sites": [["Co", "1a", 0, 0, 0], ["Ru", "2g", 0, 0, 0.194], ["Ru", "2g", 0, 0, 0.3983], ["Al", "1d", 0.5, 0.5, 0.5], ["Al", "2h", 0.5, 0.5, 0.0951], ["Al", "2h", 0.5, 0.5, 0.2958]]}}, "values": {"formation_energy_eV_per_atom": -0.67, "energy_above_hull_meV_per_atom": 14, "cohesive_energy_eV_per_atom": 5.46, "band_gap_eV": 0.0, "states_at_fermi_level_per_eV_per_atom": 0.69, "unenhanced_sommerfeld_coefficient_mJ_per_K2_per_mol_of_atoms": 1.63, "density_g_per_cm3": 7.68, "volume_Å3_per_atom": 12.94, "magnetic_order": "antiferromagnetic", "kind_of_order_is_decided_in_this_method": true, "net_moment_μB_per_formula_unit": 0.0, "dimensions_of_bonding": 3, "is_polar": false, "nearest_neighbours_Å": {"Co–Al": 2.52, "Ru–Al": 2.56}, "neighbours": {"Co": "8 Al at 2.52 Å, 2 Ru at 2.86 Å and 4 Co at 2.96 Å", "Ru1": "8 Al (4 at 2.56 and 4 at 2.58 Å), 1 Co at 2.86 Å and 5 Ru (4 at 2.96 and 1 at 3.02 Å)", "Ru2": "8 Al at 2.58 Å and 6 Ru (4 at 2.96, 1 at 3.00 and 1 at 3.02 Å)", "Al1": "8 Ru at 2.58 Å and 6 Al (4 at 2.96 and 2 at 3.00 Å)", "Al2": "4 Co at 2.52 Å, 4 Ru at 2.56 Å and 6 Al (1 at 2.80, 4 at 2.96 and 1 at 2.97 Å)", "Al3": "8 Ru at 2.58 Å and 6 Al (4 at 2.96, 1 at 2.97 and 1 at 3.00 Å)"}, "lowest_mixture_of_other_formulas": [{"formula": "RuAl", "space_group": "Pm-3m", "share_of_atoms": 0.6, "formation_energy_eV_per_atom": -0.712, "structure_is_from": "the Materials Project"}, {"formula": "CoRuAl2", "space_group": "Fm-3m", "share_of_atoms": 0.4, "formation_energy_eV_per_atom": -0.642, "structure_is_from": "the Materials Project"}], "energy_above_that_mixture_meV_per_atom": 14}, "notes_on_the_results": {"notes": ["In its magnetic order, a distortion strains the crystal by up to 0.3%, which is averaged out in the structure that is given."]}, "run_times": {"relaxation_and_ground_state": ["The learned potential PET-OMat, first guess at the structure, which DFT may not use (10 atoms): 6 s on 4 vCPUs (AMD EPYC).", "r²SCAN single point, 9 runs (10 atoms): from 8 s (507 k-points, light settings) to 38 s (676 k-points, spin-polarised) on 4 vCPUs (AMD EPYC), summing to 3.0 min.", "r²SCAN single point, 9 runs (spin-polarised): from 13 s (20 atoms, 200 k-points, light settings) to 58 s (40 atoms, 98 k-points, light settings) on 16 vCPUs (AMD EPYC), summing to 3.3 min.", "r²SCAN relaxation, 8 runs (spin-polarised): from 10 s (10 atoms, 324 k-points, 4 steps) to 21 s (20 atoms, 140 k-points, 5 steps) on 16 vCPUs (AMD EPYC), summing to 2.0 min.", "r²SCAN single point with band energies (20 atoms, 432 k-points, bands at 174 k-points, spin-polarised): 57 s on 16 vCPUs (AMD EPYC).", "Together these used 1.9 vCPU-hours."]}}